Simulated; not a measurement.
{"formula": "Nb5S8", "space_group": "P312", "property": "one free layer's structure and bands, and the energy to peel it off the crystal", "method": {"name": "r²SCAN+rVV10", "program": "our DFT code", "known_error": "Layers with moments or a Hubbard U are all but untested against measurement, and in our tests of r²SCAN+rVV10 on others its exfoliation energies lay within the wide scatter of measurements for three crystals and 35% under the one measurement for a fourth, and of gapless layers only graphene has been compared, whose work function it put 0.3 eV too low."}, "notes": ["The layer's values leave out spin–orbit coupling.", "The free layer keeps the order of spins that it has within the crystal, and no other was tried.", "r²SCAN can give a metal moments that the real one lacks, so the layer's may be false, and so may the bands that it has with them.", "The shortest contact between the crystal's layers is S–S.", "The layer was relaxed with about 14 Å of vacuum between its images, keeping its symmetry, and wasn't tested for distortions or unstable vibrations. Its cell is converged to about 0.3% by its stress, with any steps made between relaxations in fixed cells.", "The space group and the ground state are the bulk crystal's, as are the sizes of the errors in the later notes, though their warnings about the method hold for the layer too.", "The remaining notes are on the crystal's structure and ground state.", "r²SCAN+rVV10 can give a metal moments that are too large, or that the real one lacks, and can choose the wrong order."], "caution": "The crystal's structure or ground state is in some doubt; see the notes after the results.", "values": {"exfoliation_energy_meV_per_Å2": 28.8, "exfoliation_energy_meV_per_atom": 21, "layer_band_gap_eV": 0.0, "layer_states_at_fermi_level_per_eV_per_atom": 0.29, "layer_work_function_eV": 6.18, "layer_magnetic_order": "ferrimagnetic", "layer_net_moment_μB_per_formula_unit": 0.36, "layer_thickness_between_outermost_nuclei_Å": 22.07, "layer_strain_when_freed_percent": 0.0, "layer_spacing_in_the_crystal_Å": 24.92, "shortest_contact_between_layers_Å": 3.44}, "structure": {"free_layer": {"layer_group_in_its_standard_setting": "p312", "cell": {"a": 5.78, "b": 5.78, "gamma": 120.0}, "columns": ["element", "x", "y", "height_Å", "moment_within_its_sphere_μB"], "atoms": [["Nb", 0.6667, 0.3333, -9.509, 0.04], ["Nb", 0.0, 0.0, -9.485, 0.02], ["Nb", 0.3333, 0.6667, -9.484, 0.02], ["Nb", 0.6667, 0.3333, -6.338, -0.99], ["Nb", 0.0, 0.0, -3.186, -0.05], ["Nb", 0.3333, 0.6667, -3.163, 0.0], ["Nb", 0.6667, 0.3333, -3.144, 0.05], ["Nb", 0.0, 0.0, 0.0, 1.07], ["Nb", 0.6667, 0.3333, 3.144, 0.05], ["Nb", 0.3333, 0.6667, 3.163, 0.0], ["Nb", 0.0, 0.0, 3.186, -0.05], ["Nb", 0.6667, 0.3333, 6.338, -0.99], ["Nb", 0.3333, 0.6667, 9.484, 0.02], ["Nb", 0.0, 0.0, 9.485, 0.02], ["Nb", 0.6667, 0.3333, 9.509, 0.04], ["S", 0.0013, 0.6679, -11.036, 0.0], ["S", 0.3321, 0.3334, -11.036, 0.0], ["S", 0.6666, 0.9987, -11.036, 0.0], ["S", 0.3335, 0.3333, -7.906, 0.01], ["S", 0.6667, 0.0003, -7.906, 0.01], ["S", 0.9997, 0.6665, -7.906, 0.01], ["S", 0.0022, 0.3349, -4.737, 0.01], ["S", 0.3327, 0.9978, -4.737, 0.01], ["S", 0.6651, 0.6673, -4.737, 0.01], ["S", 0.0011, 0.3349, -1.593, -0.01], ["S", 0.3337, 0.9989, -1.593, -0.01], ["S", 0.6651, 0.6663, -1.593, -0.01], ["S", 0.0011, 0.6663, 1.593, -0.01], ["S", 0.3337, 0.3349, 1.593, -0.01], ["S", 0.6651, 0.9989, 1.593, -0.01], ["S", 0.0022, 0.6673, 4.737, 0.01], ["S", 0.3327, 0.3349, 4.737, 0.01], ["S", 0.6651, 0.9978, 4.737, 0.01], ["S", 0.3335, 0.0003, 7.906, 0.01], ["S", 0.6667, 0.6665, 7.906, 0.01], ["S", 0.9997, 0.3333, 7.906, 0.01], ["S", 0.0013, 0.3334, 11.036, 0.0], ["S", 0.3321, 0.9987, 11.036, 0.0], ["S", 0.6666, 0.6679, 11.036, 0.0]], "relaxed_in": "r²SCAN+rVV10"}, "bulk_crystal": {"cell": {"a": 5.78, "c": 24.923}, "sites": [["Nb", "1a", 0, 0, 0], ["Nb", "2g", 0, 0, 0.1278], ["Nb", "2g", 0, 0, 0.3805], ["Nb", "2h", "1/3", "2/3", 0.1261], ["Nb", "2h", "1/3", "2/3", 0.2544], ["Nb", "2h", "1/3", "2/3", 0.3815], ["Nb", "2i", "2/3", "1/3", 0.1269], ["Nb", "2i", "2/3", "1/3", 0.3805], ["S", "6l", 0.0001, 0.3333, 0.6829], ["S", "6l", 0.3334, 0.0014, 0.5574], ["S", "6l", 0.3349, 0.0011, 0.0639], ["S", "6l", 0.3349, 0.0021, 0.1901]], "relaxed_in": "r²SCAN+rVV10", "starting_structure": "a calculated one from the Materials Project"}}, "ground_state": {"method": "r²SCAN+rVV10", "program": "our DFT code", "energy_above_hull_meV_per_atom": 12, "magnetic_order": "ferrimagnetic", "kind_of_order_is_decided_in_this_method": false}, "notes_on_the_results": {"notes": ["The remaining notes are on the crystal's structure and ground state.", "An estimate puts this formula's other structure higher. It rests on a stored DFT result in ABINIT's r²SCAN, shifted by a fit to the scale of our DFT code's r²SCAN+rVV10. Only the shift depends on a structure that a learned potential relaxed.", "The magnetic order is undecided, since the lowest states are too close to rank with confidence."]}, "run_times": {"this_property": ["Our DFT code, r²SCAN+rVV10 single point, 6 runs (39 atoms, spin-polarised): from 59 s (100 k-points, cell with vacuum) to 7.4 min (300 k-points) on 16 vCPUs, summing to 19 min.", "Our DFT code, r²SCAN+rVV10 single point (39 atoms, 300 k-points, spin-polarised): 9 s on one H100 GPU.", "Our DFT code, r²SCAN+rVV10 relaxation in a fixed cell (39 atoms, 100 k-points, spin-polarised, cell with vacuum, 4 steps): 6 s on one H100 GPU.", "Our DFT code, r²SCAN+rVV10 relaxation in a fixed cell (39 atoms, 100 k-points, spin-polarised, cell with vacuum, 6 steps): 84 s on 16 vCPUs (AMD EPYC).", "Our DFT code, r²SCAN+rVV10 single point (39 atoms, 100 k-points, spin-polarised, cell with vacuum): 48 s on 16 vCPUs (AMD EPYC).", "Our DFT code, r²SCAN+rVV10 single point with band energies (39 atoms, 100 k-points, bands at 47 k-points, spin-polarised, cell with vacuum): 1.9 min on 16 vCPUs (AMD EPYC).", "Together these used 6.3 vCPU-hours and 15 s of an H100."]}}